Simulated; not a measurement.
{"material": "amorphous Si₁₆As₅Te₅₆Se₂₃", "family": "selector and phase-change alloys", "design": {"base": "Te", "second": "Se", "second_percent": 23, "third": "As", "third_percent": 5, "fourth": "Si", "fourth_percent": 16}, "nominal_atomic_percent": {"As": 5.0, "Se": 23.0, "Si": 16.0, "Te": 56.0}, "method": "One cell of this glass, which learned potentials quenched from the melt and DFT then relaxed. One cell's values scatter about the glass's. The melts were cooled under a load, which was chosen to bring six trial glasses near their measured densities. So fast a quench leaves more disorder than a real glass has, and the composition may really crystallise or unmix. VASP then calculated the cells in r²SCAN+rVV10 at one k-point, without spin. A cell counts as relaxed if no force is over 0.15 eV/Å. A learned potential proposes how the ions follow a strain or a field, and directions in which it slides are pinned. That can leave one cell's modulus a fifth too high. The moduli are Voigt's averages, an upper bound. Neighbours are counted within 0.4 Å of the sum of their covalent radii but not across four-membered rings, and their means are over the atoms. The mean bond length averages each kind of bond's median. The formation energy is from the elements' crystals and molecules, whose runs had their own cutoff and k-meshes, with no correction. The electrons' responses are plain r²SCAN's. The spectrum is of independent electrons on a finer mesh, with the empty bands raised by HSE06's shift. Tauc's line is fitted where α is 100,000 to 400,000 per cm. The index is at 1550 nm, from that spectrum alone. The index leaves out the defects' absorption, below the Tauc gap or under 0.25 eV in r²SCAN. A nearly gapless cell's index can be a fifth from the others'.", "check_against_measurements": {"summary": "Against measurements on chalcogenide films and glasses, this method's mean error, and its root-mean-square error in a change, were: density 3% low and 4% (32 cases, and 1 with no value); Young's modulus 14% low and 20% (32 cases); index 7% high and 11% (18 cases); dielectric constant κ 4% high and 24% (8 cases, and 2 with no value); Tauc gap 22% low and 29% (27 cases). Over amorphous materials of all sorts, they were 1% high and 2% for 50 bond lengths, and 1% high and 13% for 53 coordination numbers. Between like materials the Tauc gap did no better than predicting no change. There were too few cases to judge dielectric constant κ. No formation energy or thermal conductivity was compared.", "properties": {"density": {"bar": "met", "least_change_taken_as_resolved": "10%"}, "Young's modulus": {"bar": "missed, with an error in a change of 20%, against a bar of 13% and 44% for predicting no change", "least_change_taken_as_resolved": "22%"}, "refractive index": {"bar": "missed, with an error in a change of 11%, against a bar of 3.5% and 22% for predicting no change", "least_change_taken_as_resolved": "13%"}, "mean bond length": {"bar": "missed, with an error in a change of 2.7% among films, against a bar of 2% and 22% for predicting no change", "least_change_taken_as_resolved": "4%"}, "mean coordination number": {"bar": "missed, with an error in a change of 13% (15% among films), against a bar of 10% and 69% for predicting no change", "least_change_taken_as_resolved": "17%"}}, "failed": {"Tauc gap, between like materials": "an error in a change of 29%, against a bar of 9% and 24% for predicting no change"}}, "atoms_in_the_cell": {"As": 4, "Se": 23, "Si": 16, "Te": 55}, "density_g_per_cm3": 4.734, "youngs_modulus_gpa": 17.917, "mean_coordination": 2.49, "mean_bond_length_angstrom": 2.568, "formation_energy_ev_per_atom": -0.072, "refractive_index": 3.485, "tauc_gap_ev": 0.835, "bulk_modulus_gpa": 14.278, "shear_modulus_gpa": 6.94, "electronic_dielectric_constant": 11.107, "hse06_gap_between_levels_at_gamma_ev": 1.104, "failures": [], "structure_from_the_learned_potential": {"cubic_cell_side_angstrom": 14.889, "positions_angstrom": {"As": [[1.24, 1.246, 6.492], [6.933, 3.823, 1.024], [9.692, 0.028, 10.629], [13.822, 14.528, 0.189]], "Se": [[7.518, 2.168, 4.203], [9.27, 14.782, 1.81], [4.192, 6.133, 11.598], [6.812, 12.76, 14.699], [9.584, 10.291, 13.297], [4.983, 10.556, 1.854], [9.735, 5.211, 2.379], [5.196, 8.083, 7.888], [6.557, 5.828, 4.407], [7.855, 8.697, 10.403], [6.101, 9.158, 13.602], [3.366, 11.834, 13.552], [10.297, 11.432, 9.53], [7.912, 8.074, 1.636], [12.608, 12.573, 0.52], [5.852, 13.792, 3.352], [6.942, 11.994, 11.116], [0.857, 4.231, 4.002], [7.319, 10.968, 7.402], [8.541, 11.179, 2.816], [1.336, 8.717, 7.419], [4.162, 3.272, 3.935], [9.206, 7.981, 5.177]], "Si": [[9.625, 13.113, 3.361], [2.846, 4.968, 3.117], [5.084, 10.343, 7.579], [8.086, 10.788, 9.542], [3.024, 7.375, 8.08], [6.248, 3.859, 3.292], [2.83, 12.508, 6.859], [6.636, 12.112, 2.0], [0.034, 2.917, 2.273], [7.203, 0.573, 2.555], [5.26, 11.084, 14.523], [10.859, 11.476, 11.791], [11.426, 7.823, 4.711], [7.599, 10.077, 12.194], [8.414, 6.757, 3.408], [9.392, 6.671, 0.587]], "Te": [[11.764, 3.506, 14.566], [0.54, 7.872, 3.274], [11.918, 4.313, 11.971], [2.621, 9.791, 12.017], [1.626, 8.322, 14.125], [11.353, 1.834, 9.757], [2.964, 2.67, 12.687], [3.278, 7.298, 3.908], [5.028, 0.574, 9.605], [5.324, 5.512, 14.805], [8.759, 13.738, 5.636], [12.632, 9.191, 6.44], [10.216, 4.423, 6.269], [10.537, 5.821, 8.703], [10.882, 6.973, 11.828], [14.678, 6.683, 6.532], [7.33, 1.02, 8.198], [7.047, 3.672, 7.417], [6.141, 0.664, 12.243], [12.235, 8.834, 2.559], [11.06, 13.845, 12.641], [5.813, 1.493, 0.689], [3.482, 14.845, 6.155], [13.051, 1.631, 3.246], [11.168, 11.561, 6.148], [7.799, 5.331, 9.393], [1.921, 1.646, 1.132], [0.322, 12.188, 6.717], [1.1, 13.894, 1.42], [13.856, 4.802, 0.955], [8.493, 1.997, 11.921], [11.655, 7.655, 0.043], [2.134, 7.176, 10.457], [13.868, 5.129, 8.694], [12.355, 5.448, 4.862], [14.752, 14.48, 12.332], [3.14, 5.108, 7.045], [0.628, 0.887, 9.032], [8.362, 5.857, 13.377], [4.096, 10.954, 5.336], [1.61, 4.058, 9.277], [13.246, 10.602, 11.918], [0.953, 10.544, 2.721], [0.509, 3.693, 12.147], [2.632, 4.901, 0.613], [3.633, 11.7, 9.128], [2.599, 14.736, 12.499], [13.203, 8.182, 10.565], [14.429, 14.631, 5.016], [14.835, 13.011, 9.39], [10.291, 1.15, 5.862], [12.441, 0.615, 7.493], [4.491, 3.812, 10.478], [12.042, 12.418, 3.582], [14.762, 10.366, 0.126]]}}, "structure_relaxed_by_dft": {"cubic_cell_side_angstrom": 14.98, "positions_angstrom": {"As": [[1.277, 1.389, 6.422], [7.109, 3.685, 1.014], [9.487, 0.034, 10.643], [13.556, 14.802, 0.125]], "Se": [[7.631, 2.178, 4.212], [9.545, 14.946, 1.857], [4.137, 6.123, 11.688], [7.08, 12.847, 14.865], [9.655, 10.249, 13.269], [5.246, 10.67, 1.95], [9.808, 5.269, 2.401], [5.127, 8.081, 7.926], [6.617, 5.797, 4.441], [7.818, 8.639, 10.464], [6.255, 9.18, 13.817], [3.721, 12.071, 13.682], [10.289, 11.385, 9.524], [7.945, 8.114, 1.709], [12.466, 12.7, 0.471], [6.391, 13.757, 3.61], [6.923, 11.938, 11.154], [0.975, 4.36, 4.008], [7.329, 10.955, 7.444], [8.973, 11.188, 2.634], [1.307, 8.89, 7.485], [4.238, 3.287, 3.948], [9.298, 7.926, 5.252]], "Si": [[10.018, 13.142, 3.207], [2.985, 5.001, 3.074], [5.09, 10.342, 7.585], [8.074, 10.732, 9.581], [2.935, 7.469, 8.214], [6.331, 3.842, 3.26], [2.873, 12.563, 6.781], [6.978, 12.143, 2.059], [0.035, 3.059, 2.321], [7.43, 0.54, 2.599], [5.516, 11.175, 14.7], [10.817, 11.546, 11.773], [11.498, 7.708, 4.709], [7.625, 10.048, 12.255], [8.456, 6.765, 3.458], [9.453, 6.758, 0.627]], "Te": [[11.866, 3.581, 14.792], [0.758, 7.943, 3.406], [12.037, 4.41, 12.181], [2.901, 10.048, 12.188], [1.851, 8.528, 14.247], [11.171, 1.901, 9.917], [2.638, 2.472, 12.875], [3.475, 7.326, 3.932], [4.871, 0.558, 9.581], [5.63, 5.394, 14.726], [9.418, 13.433, 5.688], [12.662, 9.038, 6.552], [10.183, 4.353, 6.271], [10.502, 5.649, 8.832], [11.002, 7.049, 11.832], [14.728, 6.913, 6.561], [7.248, 0.904, 8.23], [7.019, 3.566, 7.422], [5.904, 0.401, 12.228], [12.332, 8.889, 2.655], [10.647, 13.889, 12.748], [5.918, 1.342, 0.773], [3.443, 14.928, 6.07], [13.135, 1.904, 3.464], [11.715, 11.874, 6.14], [7.736, 5.363, 9.313], [1.845, 1.698, 1.134], [0.351, 12.268, 6.644], [0.84, 14.09, 1.149], [13.935, 4.943, 1.035], [8.146, 1.908, 11.956], [11.729, 7.765, 0.135], [2.136, 7.333, 10.625], [13.841, 5.422, 8.83], [12.419, 5.346, 4.904], [14.054, 14.723, 12.39], [2.851, 5.195, 7.145], [0.818, 1.014, 8.985], [8.454, 5.882, 13.495], [4.218, 10.996, 5.305], [1.433, 4.159, 9.459], [13.234, 10.83, 12.02], [1.097, 10.613, 2.752], [0.273, 3.737, 12.336], [2.847, 4.927, 0.585], [3.584, 11.717, 9.069], [1.803, 14.728, 12.312], [13.31, 8.344, 10.733], [14.454, 14.918, 5.063], [0.2, 13.141, 9.235], [10.33, 1.234, 6.014], [12.433, 0.77, 7.72], [4.253, 3.709, 10.68], [12.476, 12.581, 3.216], [14.975, 10.389, 0.193]]}}, "run_times": ["melt and quench on a learned NEP in LAMMPS, and an anneal on PET-MAD-S 1.6, 6 runs (98 to 102 atoms): 902 to 1,329 s each on 4 vCPUs (AMD EPYC).", "r²SCAN+rVV10 relaxation in VASP, 6 runs (98 to 102 atoms): 1,096 to 2,073 s each on 16 vCPUs (AMD EPYC).", "r²SCAN response to a field in VASP, with no result: 65 s on 16 vCPUs (Intel Xeon).", "r²SCAN+rVV10 elastic constants in VASP, 6 runs (98 to 102 atoms): 1,101 to 1,638 s each on 16 vCPUs (AMD EPYC, Intel Xeon).", "HSE06 levels in VASP, 4 runs (98 to 102 atoms): 207 to 236 s each on 16 vCPUs (AMD EPYC, Intel Xeon).", "r²SCAN optical spectrum in VASP, 4 runs (98 to 102 atoms): 561 to 854 s each on 16 vCPUs (AMD EPYC, Intel Xeon).", "r²SCAN response to a field in VASP, 3 runs (98 to 102 atoms): 2,673 to 5,907 s each on 16 vCPUs (AMD EPYC, Intel Xeon).", "r²SCAN+rVV10 force constants in VASP (98 atoms): 735 s on 16 vCPUs (AMD EPYC)."]}